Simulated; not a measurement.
{"formula": "As2S3", "space_group": "P2_1/c", "property": "sound speeds, the Debye temperature, and rough estimates of the thermal conductivity", "method": {"name": "Christoffel's equation for sound, starting from the crystal as relaxed in optB88-vdW", "program": "VASP 6.6.1", "run_in": "optB88-vdW", "by_quantity": ["Debye temperature, longitudinal speed of sound, transverse speed of sound: optB88-vdW, from the elastic constants"], "in_general": "The elastic constants, from strained cells in the ground state's own method, give the speeds and the Debye temperature. Cahill's model gives the conductivity of a glass, and Slack's formula a rough one for the crystal, with no scattering calculated and the anharmonicity guessed from Poisson's ratio. In our test on 51 measured crystals, with r²SCAN's elastic constants, Slack's was typically off by a factor of 2.6, either way. The ground state's own program gives the stresses. Our own scripts fit the elastic constants to them, and apply the published formulas."}, "structure": {"cell": {"a": 4.229, "b": 9.655, "c": 12.352, "beta": 109.59}, "sites": [["As", "4e", 0.1035, 0.3095, 0.2361], ["As", "4e", 0.3797, 0.178, 0.0138], ["S", "4e", 0.0656, 0.7063, 0.1211], ["S", "4e", 0.1634, 0.1005, 0.1537], ["S", "4e", 0.3922, 0.6192, 0.8998]], "relaxed_in": "optB88-vdW", "starting_structure": "a measured one from the Crystallography Open Database"}, "values": {"longitudinal_sound_speed_of_a_polycrystal_in_km/s": 3.3, "shear_sound_speed_of_a_polycrystal_in_km/s": 1.94, "Debye_mean_of_the_sound_speeds_in_km/s": 1.99, "highest_sound_speed_in_any_direction_in_km/s": 5.27, "lowest_sound_speed_in_any_direction_in_km/s": 1.1, "acoustic_impedance_of_a_polycrystal_in_MRayl": 11.4, "Debye_temperature_from_the_elastic_constants_in_K": 206, "least_lattice_thermal_conductivity_at_300_K_by_Cahill's_model_in_W/(m_K)": 0.47, "lattice_thermal_conductivity_at_300_K_by_Slack's_formula_in_W/(m_K)": 0.9}, "notes_on_the_results": {"notes": ["Sound, from the elastic constants by VASP's optB88-vdW: in a polycrystal 3.30 km/s lengthwise and 1.94 in shear, from a bulk modulus of 20.2 GPa, a shear modulus of 13.0 GPa and a density of 3.44 g/cm³. Its acoustic impedance is 11.4 MRayl.", "The three waves' speeds in km/s are 2.80, 2.70 and 1.14 along a; 2.94, 1.88 and 1.10 along b; 5.15, 2.59 and 1.72 along c. Over all directions they range from 1.10 to 5.27.", "Debye temperature: 206 K, from a mean speed of 1.99 km/s, which is over the single crystal's directions and weights the slowest waves most.", "Cahill's model gives 0.47 W/(m K) at 300 K for the conductivity that its lattice would have as a glass, which is roughly the least that it could have.", "Slack's formula gives 0.88 W/(m K) at 300 K, for 20 atoms in the primitive cell and a Grüneisen parameter of 1.43, which is only guessed from Poisson's ratio, 0.24. No scattering of phonons was calculated."]}, "run_times": {"this_calculation": ["The learned potential PET-OMat, finite-difference Hessian to precondition DFT's relaxation, 9 runs (20 atoms): 9 to 14 s each on 4 vCPUs (AMD EPYC), summing to 1.8 min.", "VASP, optB88-vdW relaxation in a fixed cell for the elastic constants, 9 runs (20 atoms, 40 k-points): from 2.9 min (2 steps) to 6.5 min (3 steps) on 32 vCPUs, summing to 45 min.", "Together these used 24 vCPU-hours."]}}